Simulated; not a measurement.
{"formula": "C20H26O16Zn2", "space_group": "P-1", "property": "surface energy and band edges", "of": {"face": "(0 0 1)", "termination": "2 H, with O at 0.09 Å beneath it as cut"}, "method": {"name": "r²SCAN+rVV10 on a slab, with HSE06 for the band edges that are marked so", "program": "dft", "known_error": "In our tests on ten faces, ionisation energies were on average 0.4 eV off in HSE06 and 0.8 in r²SCAN, and up to 1.1 and 1.7 too low (MgO), and seven faces' affinities 0.3 and 0.4 eV off on average, and up to 0.9 and 1.2; the surface energy is untested."}, "notes": ["Layers, chains or molecules can stay where the learned potential left them, with forces under the limit, so the outer atoms' moves are unsure.", "The cut breaks 3.2 Zn–O (1.95 Å) bonds per nm², besides 6.3 H···O (1.78 to 1.86 Å) hydrogen bonds, for the two new faces together.", "The slab is bare and stoichiometric. A learned potential (PET-OMat) chose its cut and starting positions, from which r²SCAN+rVV10 relaxed it, with its middle held. A reconstruction may have been missed.", "The remaining notes are on the crystal's structure and ground state.", "The gap in r²SCAN+rVV10 is typically 20 to 30% too narrow, by our tests."], "caution": "Some of these results are doubtful; see the notes after them.", "values": {"surface_energy_J_per_m2": 0.38, "ionisation_energy_eV": 6.1, "electron_affinity_eV": 3.19, "ionisation_energy_hse06_eV": 6.52, "electron_affinity_hse06_eV": 2.83, "gap_at_face_eV": 2.91, "tensile_surface_stress_averaged_over_directions_N_per_m": 0.1, "outer_atoms_move_out_from_slab_middle_A": {"H": {"least": -0.66, "greatest": 0.43}}}, "structure": {"cell": {"a": 7.463, "b": 8.517, "c": 9.755, "alpha": 68.81, "beta": 77.68, "gamma": 85.86}, "sites": [["Zn", "2i", 0.0336, 0.1458, 0.1134], ["H", "2i", 0.1035, 0.1258, 0.5595], ["H", "2i", 0.1724, 0.5813, 0.9759], ["H", "2i", 0.2554, 0.5138, 0.6967], ["H", "2i", 0.2828, 0.6057, 0.2282], ["H", "2i", 0.3162, 0.8908, 0.0787], ["H", "2i", 0.2473, 0.8074, 0.5998], ["H", "2i", 0.2969, 0.7385, 0.899], ["H", "2i", 0.2783, 0.887, 0.2434], ["H", "2i", 0.3724, 0.0609, 0.3874], ["H", "2i", 0.4144, 0.0375, 0.6422], ["H", "2i", 0.4362, 0.3056, 0.0259], ["H", "2i", 0.4383, 0.1138, 0.0851], ["H", "2i", 0.466, 0.7094, 0.5866], ["C", "2i", 0.1485, 0.1933, 0.802], ["C", "2i", 0.1599, 0.3063, 0.2595], ["C", "2i", 0.153, 0.2523, 0.5312], ["C", "2i", 0.1825, 0.3083, 0.6419], ["C", "2i", 0.1878, 0.3617, 0.382], ["C", "2i", 0.2413, 0.473, 0.6065], ["C", "2i", 0.2525, 0.5238, 0.3449], ["C", "2i", 0.2772, 0.5801, 0.4571], ["C", "2i", 0.3756, 0.8007, 0.5233], ["C", "2i", 0.4684, 0.9704, 0.4439], ["O", "2i", 0.0816, 0.164, 0.2984], ["O", "2i", 0.1283, 0.2613, 0.8999], ["O", "2i", 0.146, 0.0364, 0.8315], ["O", "2i", 0.1881, 0.6874, 0.8901], ["O", "2i", 0.2151, 0.3968, 0.1248], ["O", "2i", 0.2669, 0.9579, 0.141], ["O", "2i", 0.3362, 0.7421, 0.411], ["O", "2i", 0.479, 0.7884, 0.9644]], "relaxed_in": "r²SCAN+rVV10", "starting_structure": "a measured one from the Crystallography Open Database", "slab": {"atoms": 192, "thickness_A": 26.7, "surface_cell": {"a": 7.46, "b": 8.52, "gamma": 85.9}}}, "ground_state": {"method": "r²SCAN+rVV10", "program": "dft", "energy_above_hull_meV_per_atom": 138, "magnetic_order": "none"}, "notes_on_the_results": {"notes": ["Relaxing moves H atoms by up to 2.1 Å, so the values are of a face that has rearranged, and may no longer end as it was cut."]}, "run_times": {"this_property": ["The learned potential PET-OMat, first guess at the structure, which DFT may not use (64 atoms): 37 s on 4 vCPUs (AMD EPYC).", "The learned potential PET-OMat, screening and relaxations of candidate slabs, 4 runs: from 7.6 min (at most 128 atoms, 1 face) to 32 min (at most 128 atoms, 7 faces) on 16 vCPUs (AMD EPYC), summing to 74 min.", "r²SCAN+rVV10 single point, 16 runs: from 11 s (64 atoms, 36 k-points) to 2.6 min (192 atoms, 6 k-points, cell with vacuum) on 16 vCPUs, summing to 12 min.", "r²SCAN+rVV10 relaxation in a fixed cell, 8 runs (cell with vacuum): from 59 s (128 atoms, 6 k-points, 16 steps) to 3.1 min (192 atoms, 6 k-points, 12 steps) on 16 vCPUs, summing to 15 min.", "r²SCAN+rVV10 single point with band energies, 6 runs: from 6 s (64 atoms, 18 k-points, bands at 1 k-point) to 3.4 min (192 atoms, 9 k-points, bands at 20 k-points, cell with vacuum) on 16 vCPUs, summing to 9.6 min.", "HSE06 single point with band energies (64 atoms, 18 k-points, bands at 4 k-points): 28 s on 32 vCPUs (Intel Xeon).", "HSE06 single point, 4 runs (128 atoms, 4 k-points, cell with vacuum): 92 s to 2.5 min each on 16 vCPUs, summing to 7.9 min.", "Together these used 32 vCPU-hours.", "These runs were for 4 cuts of its faces together."]}}